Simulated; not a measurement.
{"formula": "Sr2RhTiO6", "space_group": "Fm-3m", "property": "electric field gradients and quadrupole couplings", "method": {"name": "r²SCAN", "program": "dft", "known_error": "In our tests on 74 crystals, none a known magnet or with a U, 83 quadrupole couplings lay typically 10% from the measured ones, but small ones can be far off, and in four salts with nearly degenerate d orbitals Fe's Mössbauer splittings were mostly 1.6 to 3 times too large."}, "notes": ["The gradients are for atoms at rest. Vzz is the tensor's principal value of largest size. A coupling is the size of eQVzz/h, for the isotope's tabulated quadrupole moment Q (Stone, IAEA, INDC(NDS)-0833, 2021).", "The gradients are those of the magnetic state, whose order, uneven filling of the orbitals or slight distortion can give a site a gradient or an asymmetry that the structure's symmetry forbids. Where it makes a site's atoms differ, the largest is given. An NQR line leaves out the hyperfine field of that order, which would split it.", "The remaining notes are on the crystal's structure and ground state.", "Without a U, r²SCAN can turn an insulating oxide or halide with moments into a metal.", "r²SCAN can give a metal moments that are too large, or that the real one lacks, and can choose the wrong order."], "caution": "The crystal's structure or ground state is in some doubt; see the notes after the results.", "structure": {"cell": {"a": 7.82}, "sites": [["Sr", "8c", 0.25, 0.25, 0.25], ["Rh", "4a", 0, 0, 0], ["Ti", "4b", 0.5, 0.5, 0.5], ["O", "24e", 0.2521, 0, 0]], "relaxed_in": "r²SCAN", "starting_structure": "a calculated one from the Alexandria database"}, "values": {"sites": {"Sr": {"Vzz_1e21_V_per_m2": 0.0}, "Rh": {"Vzz_1e21_V_per_m2": 0.0}, "Ti": {"Vzz_1e21_V_per_m2": 0.0}, "O": {"Vzz_1e21_V_per_m2": 8.15, "asymmetry": 0.0, "Vzz_axis": "along ⟨100⟩ (along its bonds to Rh and Ti)", "isotope": "17O", "quadrupole_coupling_size_MHz": 5.04, "highest_NQR_line_MHz": 1.51}}}, "ground_state": {"method": "r²SCAN", "program": "dft", "energy_above_hull_meV_per_atom": 0, "magnetic_order": "ferromagnetic"}, "notes_on_the_results": {"notes": ["Among the atoms of O, Vzz lies along 3 different directions.", "By Löwdin's projections, O's p orbital along the axis of Vzz holds 1.51 electrons, and the two across it 1.71 each on average. These counts move charge from anions to cations, so they compare only between sites with like neighbours, and to about 0.03 electron. In our tests such counts followed large changes of a gradient, but not always those of about 10%.", "The remaining notes are on the crystal's structure and ground state.", "The Rh ions lie on a symmetry axis and, by a rough count from the net moment, may have their d level partly filled. Uniform strains that split it led to no clearly lower state, but no run started from a Jahn–Teller distortion that alternates from ion to ion. So r²SCAN could have missed a gap that needs such a distortion, or an order of the orbitals or charges.", "The ground state leaves out spin–orbit coupling, which is strong on Rh, and can change or remove the moments, and with them the order and any gap."]}, "run_times": {"this_property": ["r²SCAN single point with electric field gradients, 2 runs (10 atoms, spin-polarised): 12 s (12×12×12 k-mesh) and 15 s (15×15×15 k-mesh) on 16 vCPUs (AMD EPYC).", "r²SCAN single point (10 atoms, 1,024 k-points, spin-polarised): 24 s on 4 vCPUs (Intel Xeon).", "Together these used 8.8 vCPU-minutes."]}}